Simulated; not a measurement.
{"formula": "Ba3CaOs2O9", "space_group": "P-3m1", "property": "relaxed structure and formation energy", "method": {"name": "r²SCAN", "program": "dft", "known_error": "On oxides and halides in our tests, it missed measured formation enthalpies by 0.07 eV per atom and volumes by 1% on average. Its competing phases and elements may have used any of our builds. Put on one zero, their energies agreed within 0.13 meV per atom in nine of ten, but about one magnetic run in fifty ended in another state."}, "notes": ["A learned potential took the relaxation's first steps, and DFT finished it. No distortion of lower symmetry was looked for, except any that an order of spins or orbitals brings, so the crystal may be unstable against one.", "The values with spin–orbit coupling rest on a further run, with no atom moved and the spins started along c. All the others leave it out.", "The hull is built from a list of measured and predicted phases of these elements, in the same method. Most of those were relaxed by a learned potential and then loosely by DFT, which in a few left the potential's cell as it was.", "In our tests the cohesive energies of 22 transition metals missed by 0.4 eV per atom on average, and a compound carries its elements' errors in proportion.", "A label such as Ba1 counts that element's sites, in the structure's order.", "The formation energy is relative to bcc Ba, fcc Ca, hcp Os and O₂ molecules.", "Our list of phases has no other structure of this formula, so none was compared.", "With spin–orbit coupling a gap in r²SCAN is usually too narrow, so it needn't be nearer the real one than the gap without.", "The magnetic orders were compared without spin–orbit coupling, which is strong on Os, and can change which is lowest.", "r²SCAN can choose the wrong magnetic order, or give one to a crystal that really has none."], "caution": "Some of these results are doubtful; see the notes after them.", "values": {"formation_energy_eV_per_atom": -2.401, "energy_above_hull_meV_per_atom": 0, "cohesive_energy_eV_per_atom": 5.73, "band_gap_eV": 1.16, "gap_is_direct": false, "least_direct_gap_eV": 1.24, "density_g_per_cm3": 7.69, "volume_Å3_per_atom": 14.06, "magnetic_order": "antiferromagnetic", "kind_of_order_is_decided_in_this_method": true, "net_moment_μB_per_formula_unit": 0.0, "formation_energy_with_spin_orbit_eV_per_atom": -2.403, "band_gap_with_spin_orbit_eV": 1.02, "dimensions_of_bonding": 3, "is_polar": false, "nearest_neighbours_Å": {"Os–O": 1.91, "Ca–O": 2.25, "Ba–O": 2.88}, "neighbours": {"Ba1": "12 O (6 at 2.88 and 6 at 2.92 Å) [BaO₁₂ cuboctahedron]", "Ba2": "12 O (6 at 2.92, 3 at 2.94 and 3 at 2.96 Å) [BaO₁₂ cuboctahedron]", "Ca": "6 O at 2.25 Å [CaO₆ octahedron]", "Os": "6 O (3 at 1.91 and 3 at 2.03 Å) [OsO₆ octahedron]", "O1": "2 Os at 2.03 Å (180° apart) and 4 Ba (2 at 2.92 and 2 at 2.94 Å)", "O2": "1 Os at 1.91 Å, 1 Ca at 2.25 Å and 4 Ba (1 at 2.88, 2 at 2.92 and 1 at 2.96 Å)"}, "shortest_distances_of_other_pairs_Å": {"Ba–Os": 3.54, "Ba–Ca": 3.57}, "lowest_mixture_of_other_formulas": [{"formula": "Ba2CaOsO6", "space_group": "Fm-3m", "share_of_atoms": 0.667, "formation_energy_eV_per_atom": -2.533, "structure_is_from": "the Materials Project"}, {"formula": "Ba2OsO5", "space_group": "Pnma", "share_of_atoms": 0.2, "formation_energy_eV_per_atom": -2.258, "structure_is_by_analogy": true}, {"formula": "Ba2Os3O9", "space_group": "I23", "share_of_atoms": 0.117, "formation_energy_eV_per_atom": -1.839, "structure_is_by_analogy": true}, {"formula": "Os", "share_of_atoms": 0.017}], "energy_above_that_mixture_meV_per_atom": -47}, "structure": {"cell": {"a": 5.831, "c": 7.161}, "sites": [["Ba", "1a", 0, 0, 0], ["Ba", "2d", "1/3", "2/3", 0.3359], ["Ca", "1b", 0, 0, 0.5], ["Os", "2d", "1/3", "2/3", 0.8418], ["O", "3e", 0.5, 0, 0], ["O", "6i", 0.1792, 0.8208, 0.6871]], "relaxed_in": "r²SCAN", "before_relaxation": {"source": "a calculated one from the Alexandria database", "space_group": "P-3m1", "cell": {"a": 5.876, "c": 7.203}, "sites": [["Ba", "1a", 0, 0, 0], ["Ba", "2d", "1/3", "2/3", 0.3435], ["Ca", "1b", 0, 0, 0.5], ["Os", "2d", "1/3", "2/3", 0.8494], ["O", "3e", 0.5, 0, 0], ["O", "6i", 0.1795, 0.8205, 0.6882]]}}, "notes_on_the_results": {"notes": ["Through its 12 O, Ba1 shares faces with 6 Ba, 2 Ca and 6 Os, and corners with 12 Ba. Through its 12 O, Ba2 shares faces with 6 Ba, 3 Ca and 5 Os, and corners with 12 Ba. Through its 6 O, Ca shares faces with 8 Ba, and corners with 6 Os. Through its 6 O, Os shares faces with 8 Ba, and corners with 3 Ca and 3 Os (Os–O–Os 180°).", "The relaxed crystal is itself among the listed phases, one from Alexandria.", "The band gap is indirect, from L to M. The least direct gap lies at M.", "Without a U, the gap in r²SCAN of a compound with moments on an open d shell can be several times too narrow."]}, "run_times": {"relaxation_and_ground_state": ["The learned potential PET-MAD, first guess at the structure, which DFT may not use (15 atoms): 11 s on 4 vCPUs (Intel Xeon).", "r²SCAN single point, 5 runs (15 atoms): from 6 s (100 k-points, light settings) to 39 s (100 k-points, spin-polarised, light settings) on 4 vCPUs, summing to 2.0 min.", "r²SCAN single point, 9 runs (spin-polarised): from 6 s (30 atoms, 50 k-points, light settings) to 16 s (30 atoms, 72 k-points, light settings) on 16 vCPUs, summing to 98 s.", "r²SCAN relaxation, 5 runs: from 8 s (15 atoms, 4×4×4 k-mesh, spin-polarised, 6 steps) to 18 s (15 atoms, 243 k-points, spin-polarised, 7 steps) on 16 vCPUs (AMD EPYC), summing to 61 s.", "r²SCAN single point with band energies, 2 runs (15 atoms, 243 k-points, spin-polarised): 9 s (bands at 13 k-points) and 12 s (bands at 40 k-points) on 16 vCPUs (AMD EPYC).", "r²SCAN single point with band energies (15 atoms, 36 k-points, bands at 8 k-points, spin-polarised): 24 s on 4 vCPUs (Intel Xeon).", "r²SCAN+SOC single point with band energies, 2 runs (15 atoms, 36 k-points): 10 s (bands at 8 k-points) and 12 s (with a search for the band edges over many further k-points) on 16 vCPUs (AMD EPYC).", "Together these used 64 vCPU-minutes."]}}